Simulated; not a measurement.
{"layers_of": "C6H6", "formula": "C6H6", "series": "Only the coverage changes.", "abbreviations": {"C6H6": "benzene, C6H6"}, "face": "Mo₃Si(110)", "about": "Part of a network of reactions for the thermal atomic layer deposition of Mo3Si on itself. The slab was cut from the crystal at rev-vdW-DF2's lattice (a = 4.891 Å), and is 6.7 Å thick, with its lowest 44% of atoms held and Si outermost. In rev-vdW-DF2 it had the lowest surface energy of 15 endings of 5 low-index faces that aren't polar, each in its smallest cell, at chemical potentials midway between those of the film's equilibria with its two neighbouring solids. In rev-vdW-DF2's tests of this slab with Cl, CO and an adatom, a finer k-mesh than the energies' moved an energy of adsorption by up to 0.008 eV (0.5%), a wider cell (where the site was the same) by 0.005 eV (0.3%), and more held layers by 0.05 eV (3.1%), where the percentages are of those energies' mean size.", "method": "Plane-wave PAW DFT in our DFT code. rev-vdW-DF2 made the structures and vibrations, from starts that learned potentials proposed, and r²SCAN+rVV10, optB88-vdW and RPBE are single points on those structures. optB88-vdW is close kin to rev-vdW-DF2, so their agreement shows little. RPBE has no dispersion, so it binds large fragments too weakly, to the slab and to each other. A star marks what is adsorbed. Energies are electronic, with no zero-point energy unless they say so. PET-MAD ran with D3 dispersion. The slab is Mo72Si36, with its lowest 48 atoms held, in a cell of 2.03 nm² by 27.5 Å, with a dipole correction. Its k-mesh is 2×2 shifted for structures and 2×2 shifted for energies, which are extrapolated from a Gaussian smearing of 0.2 eV. Each energy had a search for lower electronic states. rev-vdW-DF2's also tested for a magnet, and the other methods have spin only where it found one. Each layer is the lowest that was found with every copy whole and touching the slab, and with no atom of the slab over about 1.8 Å from its site. It has to repeat with the cell, so an order that doesn't fit is missed. Copies may not come within bonding distance, of about 1.25 single bonds, except by metal, Si or B atoms, or as bare P. Nothing here tests a layer against breaking up, or against a compound of the film. The cell holds only a few copies, and some counts can't pack evenly in it. So where the binding jumps, and by how much, depends on the cell as well as on the ligand. ", "known_errors": ["Against 9 binding energies of H, O and small molecules on Ru, Rh and Ir, derived from measurements, the mean absolute error was 0.33 eV (29% of the mean size) in rev-vdW-DF2, 0.49 (43%) in r²SCAN+rVV10, 0.33 (29%) in optB88-vdW and 0.29 (25%) in RPBE. In rev-vdW-DF2, all of them were too strong. RPBE's error is mostly that of NH₃ and two alkanes, which it binds too weakly or not at all. In rev-vdW-DF2, 7 differences between them of over 0.2 eV (0.61 on average) were 25% off, and 100% had the right sign. So rev-vdW-DF2 missed our pass mark (0.2 eV and 25%, with differences under 50% off and 85% right in sign). Trends between faces are barely tested. No measured case had a halogen, a precursor or a large ligand, or was on Mo or a compound.", "Against the 7 densest layers seen in vacuum on Ru and Rh, the mean absolute error was 0.10 of a layer (17% of the mean size) in rev-vdW-DF2, 0.14 (23%) in r²SCAN+rVV10, 0.10 (17%) in optB88-vdW and 0.08 (14%) in RPBE. Ours end where one more molecule binds by under 30 kT, partly at assumed temperatures, and Cl's and Br's were 56% and 31% too dense in rev-vdW-DF2, though slow sticking may limit the measured ones. Against 2 measured falls of binding with coverage on Ru, the mean absolute error was 0.18 eV (41% of the mean size) in rev-vdW-DF2, 0.15 (34%) in r²SCAN+rVV10, 0.18 (40%) in optB88-vdW and 0.07 (16%) in RPBE. So rev-vdW-DF2 met our pass mark (20% in the layers, and 0.2 eV and 50% in the falls). No measured case was of a large ligand, or on Mo or a compound.", "For 42 random fragments and faces, a search twice as long from another seed differed by 0.010 eV a copy on average over 216 counts (4% of their mean change with coverage), and 0.24 at worst, where no atom of the slab had moved by over 0.8 Å. Where one had, it was 0.037 eV a copy on average over 69 counts (11% of their mean change with coverage), and 0.23 at worst.", "In 54 random cases with no spin in the narrower cells, VASP's r²SCAN+rVV10 gave the changes in a copy's mean energy with coverage within 0.011 eV of this program's on average (2.4% of their mean size), and 0.05 eV at worst."], "search": "At each count the learned potential PET-MAD began 64 to 96 relaxations, of ordered and random arrangements and of changes to the lowest. Another learned potential also ranked the lowest, with short anneals. DFT relaxed up to 5 of each count, and a lower one may exist.", "reaction": "C6H6(g) → C6H6*", "how_to_read": "A further copy's energy is the mean for those added since the row before. Structures have z from the clean slab's highest atom, and leave out H. Distances between copies leave out H.", "clean_face_in_rev-vdW-DF2": {"sides_Å": [[14.67, 0.0], [-4.89, 13.83]], "repeats_of_its_smallest_cell": 6, "work_function_eV": 4.7, "highest_atoms_Å": "Mo 3.16 8.90 -2.37; Mo 9.68 11.21 -2.37; Mo 4.79 4.29 -2.37; Mo 11.32 6.59 -2.37; Mo 1.53 13.51 -2.37; Mo 12.95 1.98 -2.37; Mo 0.91 10.70 -2.37; Mo 7.43 13.00 -2.37; Mo 2.54 6.09 -2.37; Mo 9.06 8.39 -2.37; Mo 4.17 1.48 -2.37; Mo 10.69 3.78 -2.37; Mo -0.41 6.34 -1.53; Mo 6.11 8.65 -1.53; Mo 1.22 1.73 -1.53; Mo 7.74 4.04 -1.53; Mo -2.04 10.95 -1.53; Mo 4.48 13.26 -1.53; Mo -1.22 8.65 -1.53; Mo 5.30 10.95 -1.53; Mo 0.41 4.04 -1.53; Mo 6.93 6.34 -1.53; Mo -2.85 13.26 -1.53; Mo 8.56 1.73 -1.52; Mo 1.56 8.33 -0.58; Mo 8.08 10.64 -0.58; Mo 3.19 3.72 -0.58; Mo 9.71 6.03 -0.58; Mo -0.07 12.94 -0.58; Mo 11.34 1.42 -0.58; Mo 2.52 11.27 -0.58; Mo 9.04 13.57 -0.58; Mo 4.15 6.65 -0.58; Mo 10.67 8.96 -0.58; Mo 5.78 2.04 -0.58; Mo 12.30 4.35 -0.58; Si 0.08 10.40 0.00; Si 6.60 12.71 0.00; Si 1.71 5.79 0.00; Si 8.23 8.10 0.00; Si 3.34 1.18 0.00; Si 9.86 3.49 0.00; Si 12.15 6.89 0.00; Si 4.00 9.19 0.00; Si 13.78 2.28 0.00; Si 5.63 4.58 0.00; Si 10.52 11.50 0.00; Si 2.37 13.81 0.00"}, "layers": [{"copies": 1, "per_nm²": 0.5, "each_further_copy_eV": {"rev-vdW-DF2": -0.52, "r²SCAN+rVV10": -0.57, "optB88-vdW": -0.61, "RPBE": 0.25, "range": "0.86 eV, 176% of their mean size (0.09 eV without RPBE)", "signs": "differ, but only by RPBE's"}, "in_rev-vdW-DF2": {"copies_by_their_bonds": {"no bond to the slab": 1}, "mean_bader_charge_e": 0.03, "work_function_eV": 4.47, "largest_move_of_a_slab_atom_Å": 0.03, "structure_Å": "C 10.60 -1.18 2.91; C 11.91 -1.52 3.26; C 12.87 -0.51 3.41; C 12.52 0.82 3.22; C 11.21 1.17 2.89; C 10.25 0.16 2.73"}}, {"copies": 2, "per_nm²": 1.0, "each_further_copy_eV": {"rev-vdW-DF2": -0.55, "r²SCAN+rVV10": -0.6, "optB88-vdW": -0.66, "RPBE": 0.26, "range": "0.92 eV, 178% of their mean size (0.11 eV without RPBE)", "signs": "differ, but only by RPBE's"}, "mean_of_all_copies_eV": {"rev-vdW-DF2": -0.54, "r²SCAN+rVV10": -0.59, "optB88-vdW": -0.63, "RPBE": 0.25}, "in_rev-vdW-DF2": {"copies_by_their_bonds": {"no bond to the slab": 2}, "to_the_nearest_other_copy_Å": "4.23", "mean_bader_charge_e": 0.01, "work_function_eV": 4.33, "largest_move_of_a_slab_atom_Å": 0.03, "structure_Å": "C 2.70 7.49 3.36; C 2.74 6.11 3.49; C 1.59 5.35 3.22; C 0.41 5.99 2.82; C 0.38 7.38 2.70; C 1.52 8.14 2.96; C 10.94 5.30 3.37; C 11.00 3.91 3.51; C 9.86 3.14 3.24; C 8.68 3.75 2.84; C 8.62 5.14 2.69; C 9.75 5.91 2.96"}}, {"copies": 3, "per_nm²": 1.5, "each_further_copy_eV": {"rev-vdW-DF2": -0.53, "r²SCAN+rVV10": -0.56, "optB88-vdW": -0.66, "RPBE": 0.28, "range": "0.94 eV, 185% of their mean size (0.13 eV without RPBE)", "signs": "differ, but only by RPBE's"}, "mean_of_all_copies_eV": {"rev-vdW-DF2": -0.53, "r²SCAN+rVV10": -0.58, "optB88-vdW": -0.64, "RPBE": 0.26}, "in_rev-vdW-DF2": {"copies_by_their_bonds": {"no bond to the slab": 3}, "to_the_nearest_other_copy_Å": "4.09 to 4.18", "mean_bader_charge_e": 0.0, "work_function_eV": 4.27, "largest_move_of_a_slab_atom_Å": 0.03, "structure_Å": "C 7.38 7.05 2.85; C 7.88 8.26 3.32; C 9.25 8.38 3.62; C 10.10 7.29 3.45; C 9.59 6.07 2.98; C 8.23 5.95 2.69; C -0.70 12.81 3.08; C -1.07 11.46 3.09; C -2.41 11.10 3.11; C -3.40 12.09 3.14; C -3.04 13.44 3.15; C -1.69 13.80 3.11; C 0.51 7.61 2.71; C 1.74 8.22 2.99; C 2.83 7.44 3.39; C 2.70 6.06 3.52; C 1.47 5.45 3.24; C 0.38 6.22 2.84"}}, {"copies": 4, "per_nm²": 2.0, "each_further_copy_eV": {"rev-vdW-DF2": -0.55, "r²SCAN+rVV10": -0.58, "optB88-vdW": -0.69, "RPBE": 0.29, "range": "0.98 eV, 186% of their mean size (0.14 eV without RPBE)", "signs": "differ, but only by RPBE's"}, "mean_of_all_copies_eV": {"rev-vdW-DF2": -0.54, "r²SCAN+rVV10": -0.58, "optB88-vdW": -0.66, "RPBE": 0.27}, "in_rev-vdW-DF2": {"copies_by_their_bonds": {"no bond to the slab": 4}, "to_the_nearest_other_copy_Å": "4.04 to 4.24", "mean_bader_charge_e": -0.01, "work_function_eV": 4.21, "largest_move_of_a_slab_atom_Å": 0.03, "structure_Å": "C 1.02 1.78 3.14; C -0.09 2.62 3.09; C 0.07 4.01 3.08; C 1.36 4.56 3.12; C 2.47 3.72 3.16; C 2.30 2.33 3.17; C 8.07 10.64 2.98; C 6.70 10.56 2.70; C 5.88 11.68 2.91; C 6.43 12.86 3.40; C 7.80 12.93 3.69; C 8.61 11.83 3.48; C 0.04 12.84 2.97; C 1.15 12.10 3.39; C 1.06 10.72 3.54; C -0.15 10.07 3.28; C -1.26 10.80 2.86; C -1.17 12.19 2.71; C 9.71 5.98 3.03; C 10.80 5.26 3.51; C 10.71 3.88 3.67; C 9.52 3.21 3.34; C 8.43 3.94 2.86; C 8.52 5.32 2.71"}}, {"copies": 5, "per_nm²": 2.5, "each_further_copy_eV": {"rev-vdW-DF2": -0.49, "r²SCAN+rVV10": -0.54, "optB88-vdW": -0.63, "RPBE": 0.14, "range": "0.77 eV, 171% of their mean size (0.14 eV without RPBE)", "signs": "differ, but only by RPBE's"}, "mean_of_all_copies_eV": {"rev-vdW-DF2": -0.53, "r²SCAN+rVV10": -0.57, "optB88-vdW": -0.65, "RPBE": 0.24}, "in_rev-vdW-DF2": {"copies_by_their_bonds": {"no bond to the slab": 5}, "to_the_nearest_other_copy_Å": "3.68 to 3.89", "mean_bader_charge_e": -0.01, "work_function_eV": 4.14, "largest_move_of_a_slab_atom_Å": 0.03, "structure_Å": "C 9.11 5.67 4.99; C 9.14 4.33 5.39; C 8.67 3.34 4.53; C 8.17 3.68 3.27; C 8.15 5.02 2.87; C 8.62 6.01 3.73; C -2.85 9.97 2.79; C -4.02 9.27 3.09; C -5.17 9.96 3.48; C -5.16 11.35 3.57; C -3.99 12.06 3.26; C -2.84 11.37 2.88; C 3.23 13.51 3.77; C 4.45 13.56 3.09; C 5.61 13.05 3.68; C 5.55 12.50 4.96; C 4.34 12.46 5.65; C 3.18 12.96 5.06; C -2.56 2.62 3.44; C -1.36 1.91 3.46; C -0.16 2.55 3.16; C -0.16 3.91 2.84; C -1.36 4.62 2.81; C -2.56 3.98 3.11; C 5.22 7.71 2.72; C 4.12 6.90 2.98; C 2.90 7.47 3.35; C 2.78 8.85 3.45; C 3.88 9.68 3.19; C 5.10 9.11 2.82"}}, {"copies": 6, "per_nm²": 3.0, "each_further_copy_eV": {"rev-vdW-DF2": -0.55, "r²SCAN+rVV10": -0.6, "optB88-vdW": -0.75, "RPBE": 0.41, "range": "1.16 eV, 201% of their mean size (0.20 eV without RPBE)", "signs": "differ, but only by RPBE's"}, "mean_of_all_copies_eV": {"rev-vdW-DF2": -0.53, "r²SCAN+rVV10": -0.58, "optB88-vdW": -0.67, "RPBE": 0.27}, "in_rev-vdW-DF2": {"copies_by_their_bonds": {"no bond to the slab": 6}, "to_the_nearest_other_copy_Å": "3.65 to 3.85", "mean_bader_charge_e": -0.02, "work_function_eV": 4.12, "largest_move_of_a_slab_atom_Å": 0.03, "structure_Å": "C 8.91 3.84 5.61; C 8.41 2.63 5.11; C 8.02 2.55 3.77; C 8.13 3.67 2.94; C 8.65 4.87 3.44; C 9.03 4.95 4.78; C -5.07 8.85 3.50; C -6.45 8.95 3.29; C -7.05 10.20 3.15; C -6.27 11.36 3.26; C -4.90 11.26 3.49; C -4.30 10.00 3.61; C 3.46 0.95 3.56; C 4.75 0.86 4.07; C 5.50 -0.30 3.89; C 4.95 -1.38 3.19; C 3.65 -1.30 2.69; C 2.90 -0.12 2.87; C 4.12 10.90 4.96; C 3.84 11.07 3.60; C 4.28 12.21 2.93; C 4.98 13.20 3.62; C 5.25 13.04 4.98; C 4.82 11.89 5.65; C -2.29 4.24 2.96; C -2.73 3.00 3.43; C -1.82 1.96 3.60; C -0.46 2.16 3.31; C -0.02 3.40 2.84; C -0.94 4.44 2.67; C 3.10 7.24 3.35; C 2.54 6.07 3.87; C 3.33 4.93 4.01; C 4.67 4.94 3.63; C 5.23 6.11 3.11; C 4.45 7.26 2.97"}}, {"copies": 7, "per_nm²": 3.4, "each_further_copy_eV": {"rev-vdW-DF2": -0.59, "r²SCAN+rVV10": -0.64, "optB88-vdW": -0.52, "RPBE": 0.86, "range": "1.50 eV, 230% of their mean size (0.12 eV without RPBE)", "signs": "differ, but only by RPBE's"}, "mean_of_all_copies_eV": {"rev-vdW-DF2": -0.54, "r²SCAN+rVV10": -0.58, "optB88-vdW": -0.65, "RPBE": 0.36}, "in_rev-vdW-DF2": {"copies_by_their_bonds": {"no bond to the slab": 6, "C to 1 Mo (×4); C to 1 Si (×2)": 1}, "bonds_to_the_slab_Å": {"C–Mo": "2.46 to 2.59", "C–Si": "1.97"}, "to_the_nearest_other_copy_Å": "3.51 to 3.83", "mean_bader_charge_e": -0.2, "work_function_eV": 3.89, "largest_move_of_a_slab_atom_Å": 0.16, "structure_Å": "C 10.03 -0.96 2.95; C 10.27 0.42 2.83; C 11.21 1.04 3.65; C 11.92 0.28 4.59; C 11.68 -1.09 4.71; C 10.72 -1.71 3.90; C 6.68 3.95 3.43; C 7.09 2.71 2.92; C 6.96 1.56 3.70; C 6.43 1.64 4.99; C 6.02 2.88 5.50; C 6.14 4.03 4.71; C 2.63 3.26 3.08; C 3.08 1.94 3.16; C 2.17 0.89 3.22; C 0.79 1.15 3.20; C 0.34 2.47 3.13; C 1.26 3.53 3.06; C 4.08 7.35 5.86; C 5.28 8.04 5.74; C 5.91 8.15 4.50; C 5.31 7.57 3.37; C 4.11 6.88 3.49; C 3.49 6.76 4.74; C 7.96 9.93 1.88; C 8.75 11.07 1.94; C 10.23 11.03 1.86; C 10.80 9.65 1.86; C 10.02 8.51 1.92; C 8.54 8.55 1.86; C -0.20 9.50 3.13; C -0.55 10.84 3.33; C 0.43 11.79 3.61; C 1.77 11.39 3.71; C 2.12 10.06 3.51; C 1.14 9.11 3.22; C 10.28 5.08 3.61; C 9.71 5.99 4.50; C 10.50 7.01 5.05; C 11.85 7.11 4.71; C 12.42 6.19 3.83; C 11.64 5.18 3.27"}}], "denser_layers": "With 8 copies PET-MAD's relaxations left no such layer: a copy rose out of contact with the slab (63 starts); two copies came within bonding distance (1 start). DFT didn't try that count. So the last row is where the search ended, and a real layer may saturate before or after it.", "whether_the_methods_agree_on_further_copies": {"margin_eV": 0.05, "on_each_member's_sign": {"agree": 0, "disagree": 7}, "on_each_pair's_order": {"agree": 0, "disagree": 11, "too_close_to_tell": 10}}, "run_times": ["a search for a fragment's layers with the learned potential PET-MAD (204 atoms): 6,727 s on 16 vCPUs (AMD EPYC).", "anneals by molecular dynamics, and relaxations with a learned potential, and not DFT, 7 runs (120 to 192 atoms): 89 to 158 s each on one shared H100.", "relaxations with a learned potential, and not DFT, 7 runs (120 to 192 atoms): 2 to 4 s each on one shared H100.", "rev-vdW-DF2 relaxation of a slab in our DFT code, 31 runs (108 to 192 atoms): 55 to 1,797 s each on 16 vCPUs (AMD EPYC).", "rev-vdW-DF2 single point on a slab in our DFT code, with a search for lower electronic states, 9 runs (108 to 192 atoms): 47 to 766 s each on 16 vCPUs (AMD EPYC).", "r²SCAN+rVV10 single point on a slab in our DFT code, with a search for lower electronic states, 8 runs (108 to 192 atoms): 133 to 439 s each on 16 vCPUs (AMD EPYC).", "optB88-vdW single point on a slab in our DFT code, with a search for lower electronic states, 8 runs (108 to 192 atoms): 56 to 161 s each on 16 vCPUs (AMD EPYC, Intel Xeon).", "RPBE single point on a slab in our DFT code, with a search for lower electronic states, 8 runs (108 to 192 atoms): 42 to 153 s each on 16 vCPUs (AMD EPYC, Intel Xeon)."]}